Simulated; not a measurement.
{"material": "ZnO with Ca on 8.33% of the cation sites, as a (0001) film at 0% biaxial strain", "series": ["ZnO with 4 X on cation sites, in a cell of 48 formula units, as a film at 0% strain: the element X changes", "ZnO with n Ca on cation sites, in a cell of 48 formula units, as a film at 0% strain: the number n changes", "ZnO with 4 Ca on cation sites, in a cell of 48 formula units, as a film: the strain changes"], "method": "Plane-wave PAW DFT in our DFT code, with static nuclei, in a neutral periodic cell of 48 formula units, Zn44Ca4O48. Structures were searched with the learned potential PET-MAD, which also proposed the steps, and relaxed on r²SCAN+rVV10's forces at the k-point (¼, ¼, ¼). Values in r²SCAN, PBEsol and LDA are each relaxed again in that functional, on its own lattice, and HSE06's are single points on the r²SCAN+rVV10 structures. Energies, gaps and charges are taken on four k-points that include Γ, after a search for lower electronic states, which also tries spin in the main method, and in the others if the gap is narrow. A gap is between the last filled and the first empty level there, a defect's included. The smooth cutoff is centred at 570 eV, or 510 eV in HSE06. The film is a bulk cell with no surfaces, whose plane is held at this strain from the same composition's stress-free wurtzite phase (positive is tensile). Its height is free. The cations are in one fixed quasi-random arrangement. Coordinations are Hoppe's effective ones, with their weighted bond lengths. The layered structure is the wurtzite's own cell, relaxed with each column's mean buckling held at zero, so it needn't be a minimum. Two cells' levels are lined up by the mean electrostatic potential at their O atoms. There is no vibrational, surface or interface energy.", "known_errors": ["The checks against measurements give mean differences, for r²SCAN+rVV10 unless another method is named. Our marks were set beforehand. A value's is in brackets, and changes between compositions or stresses have to be within 50% of their size, with 80% going the right way.", "The lattice constant a, against AlScN and GaScN films: 0.8% off on 13 values (mark 1%); the changes are 31% off; 9 of 9 go the right way. This met our marks.", "The ratio c/a, against AlScN, AlBN, GaScN and ZnMgO films: 0.9% off on 20 values (mark 1.5%); the changes are 33% off; 12 of 12 go the right way. This met our marks.", "The HSE06 gap, against AlScN, AlBN, AlYN and ZnMgO films: 12% off on 13 values (mark 10%); the changes are 39% off; 7 of 8 go the right way. This missed our marks.", "The dopant's share past which rock salt is lower than wurtzite, against where it first appears in films: 33% off on 4 values (mark 25%). This missed our marks. It's 49% against 35 to 40% in AlScN, 37% against 58% in ZnMgO, and 19% against 30% in AlCrN.", "Other dopants weren't checked, nor the effects of vacancies or strain.", "VASP's r²SCAN+rVV10 differs by 1% on 7 energies (of 339 meV per formula unit on average).", "In undoped crystals, on 33 energies (of 350 meV per formula unit on average), the differences from the RPA are 3% for r²SCAN+rVV10, 5% for r²SCAN, 9% for PBEsol, 6% for LDA and 4% for HSE06.", "A doped cell's stress-free phases are searched twice, the second time harder. So a lower form may remain.", "Another quasi-random arrangement of the dopants changed 36 energies between phases by 5% on average, and 27 meV per formula unit at most."], "energy_over_the_wurtzite_phase_meV_per_formula_unit": {"layered hexagonal (held flat)": {"r²SCAN+rVV10": 219.1, "r²SCAN": 217.6, "PBEsol": 217.1, "LDA": 234.8, "HSE06": 252.4, "methods_agree_on_the_sign": "yes"}}, "lowest_of_these": {"r²SCAN+rVV10": "wurtzite", "r²SCAN": "wurtzite", "PBEsol": "wurtzite", "LDA": "wurtzite", "HSE06": "wurtzite"}, "changes": {"from": "ZnO with Ca on 8.33% of the cation sites, stress-free", "the layered hexagonal (held flat) phase's energy over the wurtzite phase's, in meV per formula unit": {"r²SCAN+rVV10": 127.0, "r²SCAN": 114.5, "PBEsol": 112.7, "LDA": 130.3, "HSE06": 136.8, "methods_agree_on_the_sign": "yes"}, "the wurtzite phase's gap, in eV": {"r²SCAN+rVV10": 0.0, "r²SCAN": 0.0, "PBEsol": -0.01, "LDA": 0.01, "HSE06": 0.0, "methods_agree_on_the_sign": "too close to tell"}, "the wurtzite phase's last filled and first empty levels, in eV": {"HSE06": [0.0, 0.0]}}, "phases": {"wurtzite": {"search": "PET-MAD relaxed 17 starts, of which 17 kept this phase, and r²SCAN+rVV10 refined 1.", "r²SCAN+rVV10": {"a_A": 3.271, "c_A": 5.208, "c_over_a": 1.592, "mean_u": 0.3834, "least_and_most_buckling_of_a_column_A": [0.48, 0.65], "volume_per_cation_site_A3": 24.13, "by_element": {"Zn": {"coordination": 4.0, "bond_A": 1.971, "bader_charge_e": 1.28}, "Ca": {"coordination": 4.0, "bond_A": 2.199, "bader_charge_e": 1.54}, "O": {"coordination": 3.9, "bond_A": 1.979, "bader_charge_e": -1.3}}, "mean_stress_in_the_plane_GPa": 0.0}, "r²SCAN": {"a_A": 3.281, "c_A": 5.224}, "PBEsol": {"a_A": 3.272, "c_A": 5.23}, "LDA": {"a_A": 3.231, "c_A": 5.165}, "gap_eV": {"r²SCAN+rVV10": 1.45, "r²SCAN": 1.5, "PBEsol": 0.97, "LDA": 1.07, "HSE06": 2.79}}, "layered hexagonal (held flat)": {"r²SCAN+rVV10": {"a_A": 3.271, "c_A": 4.855, "c_over_a": 1.484, "mean_u": 0.5, "least_and_most_buckling_of_a_column_A": [0.0, 0.0], "volume_per_cation_site_A3": 22.49, "by_element": {"Zn": {"coordination": 3.2, "bond_A": 1.885, "bader_charge_e": 1.3}, "Ca": {"coordination": 4.5, "bond_A": 2.166, "bader_charge_e": 1.51}, "O": {"coordination": 3.1, "bond_A": 1.894, "bader_charge_e": -1.31}}, "mean_stress_in_the_plane_GPa": -18.2}, "r²SCAN": {"a_A": 3.281, "c_A": 4.912}, "PBEsol": {"a_A": 3.272, "c_A": 4.943}, "LDA": {"a_A": 3.231, "c_A": 4.844}, "gap_eV": {"r²SCAN+rVV10": 1.69, "r²SCAN": 1.71, "PBEsol": 1.21, "LDA": 1.33, "HSE06": 3.09}, "last_filled_and_first_empty_levels'_shifts_from_the_wurtzite_phase_eV": {"HSE06": [0.14, 0.45]}}}, "r²SCAN+rVV10_structure_of_the_wurtzite_phase": {"cell_A": [[9.814, 0.0, 0.0], [0.0, 11.332, 0.0], [0.0, 0.0, 10.415]], "fractional_positions": {"Zn": "0.9993 0.0027 0.9990; 0.1654 0.2503 0.9967; 0.0023 0.1678 0.2525; 0.1579 0.4150 0.2449; 0.9936 0.9996 0.5013; 0.1601 0.2517 0.5032; 0.0000 0.1678 0.7489; 0.1648 0.4185 0.7549; 0.9984 0.5008 0.9988; 0.1649 0.7489 0.9978; 0.0024 0.6670 0.2511; 0.1598 0.9152 0.2438; 0.9924 0.4985 0.5024; 0.1582 0.7531 0.5009; 0.0008 0.6647 0.7484; 0.1630 0.9162 0.7563; 0.3324 0.0001 0.0050; 0.5009 0.2465 0.0050; 0.3289 0.1723 0.2473; 0.5065 0.4083 0.2505; 0.5060 0.2448 0.4964; 0.3306 0.1605 0.7541; 0.3317 0.5018 0.0150; 0.4964 0.7518 0.9915; 0.3297 0.6780 0.2481; 0.5021 0.9206 0.2441; 0.5055 0.7533 0.5089; 0.3278 0.6689 0.7514; 0.5005 0.9177 0.7544; 0.6686 0.0008 0.9989; 0.8339 0.2486 0.0005; 0.6706 0.1641 0.2500; 0.8370 0.4107 0.2507; 0.6738 0.9974 0.5004; 0.8330 0.2484 0.5001; 0.6691 0.1597 0.7494; 0.8388 0.4141 0.7517; 0.6691 0.4966 0.0012; 0.8389 0.7532 0.9962; 0.8390 0.9214 0.2495; 0.6763 0.4994 0.5054; 0.8353 0.7502 0.5051; 0.6718 0.6700 0.7540; 0.8365 0.9177 0.7503", "Ca": "0.3327 0.9989 0.4903; 0.4987 0.4123 0.7507; 0.3280 0.5040 0.4767; 0.6668 0.6699 0.2459", "O": "0.0006 0.0059 0.1875; 0.1639 0.2513 0.1859; 0.9982 0.1641 0.4427; 0.1414 0.4083 0.4318; 0.0010 0.0019 0.6917; 0.1681 0.2510 0.6946; 0.9998 0.1678 0.9385; 0.1682 0.4186 0.9464; 0.9960 0.5023 0.1884; 0.1631 0.7501 0.1864; 0.9974 0.6631 0.4418; 0.1445 0.9112 0.4314; 0.0005 0.4991 0.6921; 0.1633 0.7530 0.6914; 0.0006 0.6653 0.9378; 0.1660 0.9169 0.9463; 0.3299 0.0029 0.1988; 0.5019 0.2435 0.1937; 0.3300 0.1868 0.4351; 0.5205 0.4093 0.4428; 0.3306 0.9948 0.7035; 0.4994 0.2274 0.6848; 0.3332 0.1664 0.9447; 0.4962 0.4159 0.9627; 0.3342 0.5019 0.2112; 0.4841 0.7609 0.1783; 0.3335 0.6947 0.4367; 0.5211 0.9098 0.4320; 0.3175 0.5082 0.6893; 0.5001 0.7495 0.6998; 0.3309 0.6638 0.9425; 0.4999 0.9204 0.9438; 0.6706 0.9998 0.1881; 0.8359 0.2463 0.1903; 0.6714 0.1615 0.4398; 0.8332 0.4123 0.4400; 0.6684 0.9946 0.6909; 0.8321 0.2485 0.6911; 0.6670 0.1674 0.9400; 0.8347 0.4143 0.9412; 0.6705 0.4843 0.1884; 0.8521 0.7607 0.1838; 0.6683 0.6656 0.4583; 0.8345 0.9127 0.4393; 0.6837 0.5072 0.6941; 0.8371 0.7524 0.6950; 0.6684 0.6665 0.9482; 0.8344 0.9192 0.9393"}}, "run_times": ["one phase's search with PET-MAD, and its r²SCAN+rVV10 relaxations in our DFT code, 2 runs (96 atoms): 113 to 169 s each on 4 vCPUs (AMD EPYC).", "one phase's r²SCAN+rVV10 relaxations in our DFT code as a clamped film, with starts and steps from PET-MAD (96 atoms): 105 s on 8 vCPUs (AMD EPYC).", "one route's r²SCAN+rVV10 relaxations and elastic bands in our DFT code, with starts and steps from PET-MAD (96 atoms): 819 s on 8 vCPUs (AMD EPYC 9755).", "r²SCAN+rVV10 single points in our DFT code, with a search for lower electronic states and Bader charges (96 atoms): 570 s on 8 vCPUs (AMD EPYC 9755).", "the phases, bands and saddle relaxed again in r²SCAN, in our DFT code, with steps from PET-MAD (96 atoms): 759 s on 8 vCPUs (AMD EPYC 9755).", "r²SCAN single points in our DFT code, with a search for lower electronic states (96 atoms): 96 s on 8 vCPUs (AMD EPYC 9755).", "the phases, bands and saddle relaxed again in PBEsol, in our DFT code, with steps from PET-MAD (96 atoms): 446 s on 8 vCPUs (AMD EPYC 9755).", "PBEsol single points in our DFT code, with a search for lower electronic states (96 atoms): 98 s on 8 vCPUs (AMD EPYC 9755).", "the phases, bands and saddle relaxed again in LDA, in our DFT code, with steps from PET-MAD (96 atoms): 426 s on 8 vCPUs (AMD EPYC 9755).", "LDA single points in our DFT code, with a search for lower electronic states (96 atoms): 81 s on 8 vCPUs (AMD EPYC 9755).", "HSE06 single points in our DFT code, with a search for lower electronic states (96 atoms): 29 s on one H100."]}